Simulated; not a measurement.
{"formula": "GdZnInSe3", "space_group": "Cmcm", "property": "magnetic ordering temperature, exchange couplings and magnons", "method": {"name": "r²SCAN+rVV10 fit to collinear orders' energies, with a classical Monte Carlo", "program": "The DFT code and UppASD 6.0.2", "known_error": "Our tests had too few crystals with such spins to give its error."}, "notes": ["These values belong to the calculated collinear order, which may well not be the real one, and another order would have others.", "The couplings are from the energies of collinear orders, with the relaxed crystal held. 17 runs were made, in cells of up to 36 atoms. The k-meshes have 40 to 120 points.", "The model leaves out anisotropy, which can hold a collinear order against a small gain.", "The Curie–Weiss temperature is much rougher than an ordering temperature, and can have the wrong sign where couplings compete.", "A coupling's neighbours are the number of such pairs that an atom of its first site has, on average.", "With the same couplings, quantum spins S would have mean-field and Curie–Weiss temperatures (S + 1)/S times as large as these classical ones.", "The model leaves out the spins' dipolar energy, which matters where they order at a few kelvin.", "The remaining notes are on the crystal's structure and ground state.", "The gap in r²SCAN+rVV10 is typically 20 to 30% too narrow, by our tests.", "r²SCAN+rVV10 can choose the wrong magnetic order, or give one to a crystal that really has none."], "caution": "Some of these results are doubtful; see the notes after them.", "values": {"neel_temperature_K": null, "mean_field_temperature_K": null, "curie_weiss_temperature_K": -9.0, "model_keeps_the_order": false, "magnon_bandwidth_meV": null, "mean_spins_with_what_they_induce_μB": {"Gd": 7.0}, "chief_couplings": [{"pair": "Gd–Gd", "distance_Å": 4.09, "neighbours": 2, "spins": "opposed", "J_meV": -0.48}, {"pair": "Gd–Gd", "distance_Å": 5.46, "neighbours": 2, "spins": "opposed", "J_meV": -0.47}, {"pair": "Gd–Gd", "distance_Å": 6.82, "neighbours": 4, "spins": "parallel", "J_meV": -0.02}, {"pair": "Gd–Gd", "distance_Å": 7.41, "neighbours": 4, "spins": "half opposed", "J_meV": -0.03}, {"pair": "Gd–Gd", "distance_Å": 8.19, "neighbours": 2, "spins": "parallel", "J_meV": -0.04}, {"pair": "Gd–Gd", "distance_Å": 10.87, "neighbours": 8, "spins": "half opposed", "J_meV": -0.02}]}, "structure": {"cell": {"a": 4.093, "b": 14.25, "c": 10.911}, "sites": [["Gd", "4a", 0, 0, 0], ["Zn", "4c", 0, 0.4624, 0.25], ["In", "4c", 0, 0.7511, 0.25], ["Se", "4c", 0, 0.0679, 0.25], ["Se", "8f", 0, 0.3666, 0.0653]], "relaxed_in": "r²SCAN+rVV10", "starting_structure": "a calculated one from the Open Quantum Materials Database"}, "ground_state": {"method": "r²SCAN+rVV10", "program": "dft", "energy_above_hull_meV_per_atom": 73, "magnetic_order": "antiferromagnetic"}, "notes_on_the_results": {"notes": ["They are fitted to E = −Σ J e·e over pairs of unit vectors, so a positive J favours parallel spins. There are 6 couplings, out to 10.9 Å, which take in those of longer bonds. The fit misses the energies by 0.01 meV per spin, where those energies span 2.0 meV per spin.", "All of one atom's couplings add up to: Gd +1.71 meV. In such a sum each counts as positive where it favours this order. In the model, parallel spins lie 2.0 meV per spin above this order, with the structure held.", "Cooled in UppASD, the model ends in a spiral or canted state, 0.03 meV per spin below this order. That gain is 3.4% of the cooled state's energy. In that state the Gd–Gd pairs at 4.09 Å that are opposed in this order have a mean cosine of −0.90, and the Gd–Gd pairs at 10.87 Å that are parallel in this order have a mean cosine of −0.62.", "In a classical Monte Carlo (UppASD) the cooled state orders at 3.5 K, against 6.8 K in mean field. Since that state isn't the collinear order that was calculated, neither of its temperatures is given as a value."]}, "run_times": {"this_property": ["r²SCAN+rVV10 single point, 12 runs (spin-polarised): from 50 s (12 atoms, 120 k-points) to 3.0 min (24 atoms, 60 k-points) on 4 vCPUs (Intel Xeon), summing to 22 min.", "r²SCAN+rVV10 single point, 5 runs (36 atoms, 40 k-points, spin-polarised): 1.7 to 22 min each on 16 vCPUs (Intel Xeon), summing to 31 min.", "UppASD, classical Heisenberg Monte Carlo temperature scan with the model's ground state (4 spins and 44 couplings per cell, supercells of some thousands of spins): 31 s on 16 vCPUs (AMD EPYC).", "Together these used 9.8 vCPU-hours."]}}